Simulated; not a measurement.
{"formula": "Zr3NiIrPdAl3", "space_group": "P-6", "property": "relaxed structure and formation energy", "method": {"name": "r²SCAN", "program": "dft", "known_error": "On alloys and other crystals with few anions or none in our tests, it missed measured formation enthalpies by 0.05 eV per atom and volumes by 1.5% on average. Its competing phases and elements may have used any of our builds. Put on one zero, their energies agreed within 0.13 meV per atom in nine of ten, but about one magnetic run in fifty ended in another state."}, "notes": ["A learned potential took the relaxation's first steps, and DFT finished it. No distortion of lower symmetry was looked for, except any that an order of spins or orbitals brings, so the crystal may be unstable against one.", "The values with spin–orbit coupling rest on a further run, with no atom moved. All the others leave it out.", "The hull is built from a list of measured and predicted phases of these elements, in the same method. Most of those were relaxed by a learned potential and then loosely by DFT, which in a few left the potential's cell as it was.", "In our tests the cohesive energies of 22 transition metals missed by 0.4 eV per atom on average, and a compound carries its elements' errors in proportion.", "The states at the Fermi level are averaged over about 0.1 eV.", "Our list of phases has no other structure of this formula, so none was compared."], "structure": {"cell": {"a": 7.154, "c": 3.444}, "sites": [["Zr", "3j", 0.0084, 0.4043, 0], ["Ni", "1a", 0, 0, 0], ["Ir", "1d", "1/3", "2/3", 0.5], ["Pd", "1f", "2/3", "1/3", 0.5], ["Al", "3k", 0.2468, 0.2444, 0.5]], "relaxed_in": "r²SCAN", "before_relaxation": {"source": "a calculated one from the Open Quantum Materials Database", "space_group": "P-6", "cell": {"a": 7.145, "c": 3.517}, "sites": [["Zr", "3j", 0.0075, 0.4046, 0], ["Ni", "1a", 0, 0, 0], ["Ir", "1d", "1/3", "2/3", 0.5], ["Pd", "1f", "2/3", "1/3", 0.5], ["Al", "3k", 0.2461, 0.2456, 0.5]]}}, "values": {"formation_energy_eV_per_atom": -0.846, "energy_above_hull_meV_per_atom": 0, "cohesive_energy_eV_per_atom": 5.7, "band_gap_eV": 0.0, "states_at_fermi_level_per_eV_per_atom": 0.35, "unenhanced_sommerfeld_coefficient_mJ_per_K2_per_mol_of_atoms": 0.83, "density_g_per_cm3": 7.74, "volume_Å3_per_atom": 16.96, "magnetic_order": "none", "formation_energy_with_spin_orbit_eV_per_atom": -0.846, "band_gap_with_spin_orbit_eV": 0.0, "states_at_fermi_level_with_spin_orbit_per_eV_per_atom": 0.33, "dimensions_of_bonding": 3, "is_polar": false, "nearest_neighbours_Å": {"Ni–Al": 2.46, "Pd–Al": 2.74, "Zr–Ir": 2.74}, "neighbours": {"Zr": "2 Ir at 2.74 Å, 2 Pd at 2.82 Å, 1 Ni at 2.86 Å, 6 Al (2 at 3.02, 2 at 3.05 and 2 at 3.07 Å) and 2 Zr at 3.44 Å", "Ni": "6 Al at 2.46 Å and 3 Zr at 2.86 Å", "Ir": "6 Zr at 2.74 Å and 3 Al at 2.76 Å", "Pd": "3 Al at 2.74 Å and 6 Zr at 2.82 Å", "Al": "2 Ni at 2.46 Å (89° apart), 1 Pd at 2.74 Å, 1 Ir at 2.76 Å, 6 Zr (2 at 3.02, 2 at 3.05 and 2 at 3.07 Å) and 2 Al at 3.04 Å"}, "shortest_distances_of_other_pairs_Å": {"Ni–Ni": 3.44, "Ir–Ir": 3.44, "Pd–Pd": 3.44}, "lowest_mixture_of_other_formulas": [{"formula": "Zr6Ir5Al7", "space_group": "P6_3/mcm", "share_of_atoms": 0.381, "formation_energy_eV_per_atom": -1.01, "structure_is_by_analogy": true}, {"formula": "ZrNiAl", "space_group": "P-62m", "share_of_atoms": 0.333, "formation_energy_eV_per_atom": -0.677, "structure_is_from": "the Materials Project"}, {"formula": "ZrPdAl", "space_group": "P-62c", "share_of_atoms": 0.159, "formation_energy_eV_per_atom": -0.801, "structure_is_by_analogy": true}, {"formula": "Pd2ZrAl", "space_group": "P6_3/mmc", "share_of_atoms": 0.085, "formation_energy_eV_per_atom": -0.855, "structure_is_from": "OQMD"}, {"formula": "Zr4IrPd3", "space_group": "Pm", "share_of_atoms": 0.042, "formation_energy_eV_per_atom": -0.776, "structure_is_by_analogy": true}], "energy_above_that_mixture_meV_per_atom": -4}, "notes_on_the_results": {"notes": ["The formation energy is relative to ω-Zr (lower in r²SCAN than its usual form), ferromagnetic fcc Ni, fcc Ir, fcc Pd (ferromagnetic in r²SCAN, unlike the real metal; the moments lower that metal by about 10 meV per Pd atom) and fcc Al.", "No lower state came from starting with parallel spins."]}, "run_times": {"relaxation_and_ground_state": ["The learned potential PET-OMat, first guess at the structure, which DFT may not use (9 atoms): 10 s on 4 vCPUs (AMD EPYC).", "r²SCAN single point, 5 runs (9 atoms): from 9 s (250 k-points, light settings) to 22 s (686 k-points) on 4 vCPUs (AMD EPYC), summing to 79 s.", "r²SCAN relaxation, 2 runs (9 atoms): 13 s (297 k-points, 6 steps) and 15 s (686 k-points, 5 steps) on 16 vCPUs (AMD EPYC).", "r²SCAN single point with band energies (9 atoms, 432 k-points, bands at 176 k-points): 9 s on 16 vCPUs (AMD EPYC).", "r²SCAN single point with density of states (9 atoms, 144 k-points, 1,152-point k-mesh for the density of states): 16 s on 4 vCPUs (AMD EPYC).", "r²SCAN+SOC single point with density of states (9 atoms, 144 k-points, 1,152-point k-mesh for the density of states): 31 s on 16 vCPUs (Intel Xeon).", "Together these used 25 vCPU-minutes."]}}